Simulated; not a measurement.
{"formula": "Ba3SrCa2S6", "space_group": "C2/m", "property": "refractive index and optical absorption", "method": {"name": "r²SCAN+rVV10 by independent particles, moved to HSE06's gap, without excitons, local fields, phonons or spin–orbit coupling", "program": "dft", "known_error": "In our tests on 54 crystals with direct gaps over 1.2 eV, it missed the refractive index measured below the gap by 3% on average, while Abbe numbers were about a quarter too high, and absorption near the edge was often only half the measured."}, "notes": ["The onsets share the error of HSE06's gap. In our tests on 150 semiconductors to which it gave 1 to 4 eV, HSE06 missed the measured gap by 0.3 eV on average, and was up to about 1 eV too narrow in ionic ones.", "Coordinates of k are in the reciprocal axes of the conventional cell.", "The remaining notes are on the crystal's structure and ground state.", "The gap in r²SCAN+rVV10 is typically 20 to 30% too narrow, by our tests."], "values": {"refractive_index_at_long_wavelengths": 2.12, "electronic_permittivity": 4.5, "refractive_index_at_589_nm": 2.21, "refractive_index_at_589_nm_by_polarisation": {"along a": 2.21, "along b": 2.21, "perpendicular to the ab plane": 2.22}, "birefringence_at_long_wavelengths": 0.01, "birefringence_at_589_nm": 0.015, "abbe_number": 16, "onset_of_direct_absorption_at_1_per_μm_eV": 3.49, "onset_above_band_gap_eV": 0.41, "onset_of_direct_absorption_at_10_per_μm_eV": 3.69, "direct_absorption_at_589_nm_per_μm": 0, "efficiency_of_an_ideal_solar_cell_0.5_μm_thick_by_direct_absorption_percent": 1.1}, "structure": {"cell": {"a": 7.446, "b": 12.893, "c": 7.492, "beta": 109.36}, "sites": [["Ba", "2a", 0, 0, 0], ["Ba", "4g", 0, 0.3343, 0], ["Sr", "2d", 0, 0.5, 0.5], ["Ca", "4h", 0, 0.167, 0.5], ["S", "4i", 0.2341, 0, 0.726], ["S", "8j", 0.2463, 0.3293, 0.727]], "relaxed_in": "r²SCAN+rVV10", "starting_structure": "a calculated one from the Alexandria database"}, "ground_state": {"method": "r²SCAN+rVV10", "program": "dft", "energy_above_hull_meV_per_atom": 43, "magnetic_order": "none"}, "notes_on_the_results": {"notes": ["Every transition is moved up by 0.65 eV, which makes the least direct gap 3.49 eV, as in HSE06. The band gap in HSE06 is 3.08 eV, and without phonons nothing is absorbed between the two.", "The transition across r²SCAN+rVV10's least direct gap, at the zone-boundary point k = (0, 1, 0), is allowed: its Kane energy 2|p|²/m is 1.38 eV, as a mean over polarisations. Another strong transition lies only 0.10 eV higher, and isn't counted.", "The polarisations' onsets lie close together: their spread, from where one reaches 1 per μm to where all do, is 0.05 eV.", "Up to 10 eV, the mean ε₂, smoothed, has a peak of 7.4 at 7.4 eV.", "Sunlight (AM1.5G) offers 1.4 mA/cm² above the band gap of 3.08 eV, of which a film 500 nm thick on a mirror, with no reflection at its front, absorbs 0.4 by direct transitions. With only the radiative loss of a perfect absorber with that gap, a film's efficiency would be 1.1%. With so indirect a gap a real film also absorbs with a phonon's help, as silicon does, and could be far more efficient."]}, "run_times": {"this_property": ["HSE06 single point with band energies, 2 runs (12 atoms, 3×3×3 k-mesh): 20 s (bands at 1 k-point) and 21 s (bands at 4 k-points) on 16 vCPUs (AMD EPYC).", "r²SCAN+rVV10 single point with independent-particle optics, 2 runs (12 atoms, 60 k-points): 40 s (1 k-point for the optics, 56 empty bands) and 12 min (91 empty bands) on 4 vCPUs (AMD EPYC).", "Together these used 63 vCPU-minutes."]}}